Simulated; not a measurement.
{"series": "H₂O splitting across the bonds of amorphous Zr₂Al₂O₇", "what_changes": "the bond", "about": "These values are gathered from the members' own records, and the series may have further members that aren't given here. A pair of members is compared in the methods that have both. The methods disagree on it if two put it in opposite orders, each by more than any stated margin, and it's otherwise too close to tell if one is within that margin. Signs are counted likewise. A percentage is null where the mean size is within the margin. Agreement between methods doesn't show that they're right.", "quantities": [{"quantity": "the lowest energy of reaction, in eV", "methods_and_checks": ["Plane-wave PAW DFT in VASP 6.6.1, at Γ, in periodic amorphous cells with no surface, which a learned potential quenched or annealed and DFT relaxed. The learned potential PET-MAD searched the bonds, and r²SCAN+rVV10 repeated a few. The other methods are single points at its structures. A molecule H–Y splits across a bond M–X, to give M–Y and X–H. It reacts, with no second one to help it, and energies have no zero-point term. A top is a path's highest saddle, and its barrier counts from the lowest minimum found before it, inside the film. A lowest value is among the few bonds that DFT repeated, and a typical one is a mean over about three near the potential's median. Energies over the free gas include the strain of making room in a cell of fixed volume, which a surface would spare, and which can outweigh the bonds' own energies in a dense film or for a large molecule. At a metal, Y usually ends among several cations, of which M is only one and needn't be the nearest, so a film's different bonds can give much the same products. In a silicate X may have no second Si, so that the reaction there cuts no bridge between two Si. These reactions missed our thin check against measurements: the lowest energies of reaction were about 1.1 eV (530%) too low, the measured ones lay between our lowest and typical ones, and one of three orders was wrong. In small molecules all four functionals put such tops about 0.2 eV (15%) under CCSD(T)'s, so their agreement doesn't bound the error. A typical value is also unsure by about 0.2 eV (11 to 27%), from the choice of bonds. In films with a metal, a harder search moved values by up to 0.4 eV (about half their size), and a large molecule's typical ones by far more."], "members": [{"member": "Al–O", "note": "M and X stay bonded.", "r²SCAN+rVV10": -0.86, "r²SCAN": -0.6, "rev-vdW-DF2": -0.53, "PBE0-D3(BJ)": -0.94}, {"member": "Zr–O", "r²SCAN+rVV10": -1.0, "r²SCAN": -0.7, "rev-vdW-DF2": -0.8, "PBE0-D3(BJ)": -0.87}], "agreement": {"margin": 0.1, "all methods": {"on_each_member's_sign": {"agree": 2, "disagree": 0}, "on_each_pair's_order": {"agree": 0, "disagree": 0, "too_close_to_tell": 1}}, "r²SCAN against r²SCAN+rVV10": {"on_each_member's_sign": {"agree": 2, "disagree": 0}, "on_each_pair's_order": {"agree": 0, "disagree": 0, "too_close_to_tell": 1}, "mean_difference": 0.28, "mean_absolute_difference_as_percent_of_the_mean_size": 30.1, "mean_absolute_difference_in_changes_between_members_as_percent_of_their_mean_size": 28.6}, "rev-vdW-DF2 against r²SCAN+rVV10": {"on_each_member's_sign": {"agree": 2, "disagree": 0}, "on_each_pair's_order": {"agree": 1, "disagree": 0}, "mean_difference": 0.265, "mean_absolute_difference_as_percent_of_the_mean_size": 28.5, "mean_absolute_difference_in_changes_between_members_as_percent_of_their_mean_size": 92.9}, "PBE0-D3(BJ) against r²SCAN+rVV10": {"on_each_member's_sign": {"agree": 2, "disagree": 0}, "on_each_pair's_order": {"agree": 0, "disagree": 0, "too_close_to_tell": 1}, "mean_difference": 0.025, "mean_absolute_difference_as_percent_of_the_mean_size": 11.3, "mean_absolute_difference_in_changes_between_members_as_percent_of_their_mean_size": 150.0}}}, {"quantity": "a typical top over the free gas, in eV", "methods_and_checks": ["Plane-wave PAW DFT in VASP 6.6.1, at Γ, in periodic amorphous cells with no surface, which a learned potential quenched or annealed and DFT relaxed. The learned potential PET-MAD searched the bonds, and r²SCAN+rVV10 repeated a few. The other methods are single points at its structures. A molecule H–Y splits across a bond M–X, to give M–Y and X–H. It reacts, with no second one to help it, and energies have no zero-point term. A top is a path's highest saddle, and its barrier counts from the lowest minimum found before it, inside the film. A lowest value is among the few bonds that DFT repeated, and a typical one is a mean over about three near the potential's median. Energies over the free gas include the strain of making room in a cell of fixed volume, which a surface would spare, and which can outweigh the bonds' own energies in a dense film or for a large molecule. At a metal, Y usually ends among several cations, of which M is only one and needn't be the nearest, so a film's different bonds can give much the same products. In a silicate X may have no second Si, so that the reaction there cuts no bridge between two Si. These reactions missed our thin check against measurements: the lowest energies of reaction were about 1.1 eV (530%) too low, the measured ones lay between our lowest and typical ones, and one of three orders was wrong. In small molecules all four functionals put such tops about 0.2 eV (15%) under CCSD(T)'s, so their agreement doesn't bound the error. A typical value is also unsure by about 0.2 eV (11 to 27%), from the choice of bonds. In films with a metal, a harder search moved values by up to 0.4 eV (about half their size), and a large molecule's typical ones by far more."], "members": [{"member": "Al–O", "note": "It's over 3 bonds. The potential found a path of this reaction's own at only 12 of 24 random bonds. M and X stay bonded at 2 of them. A doubt at one of them: The path's own end is only 0.16 eV under its top, so the way on to the products' lowest form may pass higher. A doubt at one of them: The path's own end is only 0.19 eV under its top, so the way on to the products' lowest form may pass higher.", "r²SCAN+rVV10": 1.27, "r²SCAN": 1.55, "rev-vdW-DF2": 1.49, "PBE0-D3(BJ)": 1.29}, {"member": "Zr–O", "note": "It's over 2 bonds. The potential found a path of this reaction's own at only 10 of 24 random bonds. Of the 3 typical bonds studied, the molecule splits at another bond first at 1. M and X stay bonded at 2 of them. A doubt at one of them: The path's stretches weren't all joined by saddles' own descents, so it may have a further hump. A doubt at one of them: The path's stretches weren't all joined by saddles' own descents, so it may have a further hump. The path's own end is only 0.00 eV under its top, so the way on to the products' lowest form may pass higher.", "r²SCAN+rVV10": 1.99, "r²SCAN": 2.27, "rev-vdW-DF2": 2.16, "PBE0-D3(BJ)": 1.99}], "agreement": {"margin": 0.1, "all methods": {"on_each_member's_sign": {"agree": 2, "disagree": 0}, "on_each_pair's_order": {"agree": 1, "disagree": 0}}, "r²SCAN against r²SCAN+rVV10": {"on_each_member's_sign": {"agree": 2, "disagree": 0}, "on_each_pair's_order": {"agree": 1, "disagree": 0}, "mean_difference": 0.28, "mean_absolute_difference_as_percent_of_the_mean_size": 17.2, "mean_absolute_difference_in_changes_between_members_as_percent_of_their_mean_size": 0.0}, "rev-vdW-DF2 against r²SCAN+rVV10": {"on_each_member's_sign": {"agree": 2, "disagree": 0}, "on_each_pair's_order": {"agree": 1, "disagree": 0}, "mean_difference": 0.195, "mean_absolute_difference_as_percent_of_the_mean_size": 12.0, "mean_absolute_difference_in_changes_between_members_as_percent_of_their_mean_size": 6.9}, "PBE0-D3(BJ) against r²SCAN+rVV10": {"on_each_member's_sign": {"agree": 2, "disagree": 0}, "on_each_pair's_order": {"agree": 1, "disagree": 0}, "mean_difference": 0.01, "mean_absolute_difference_as_percent_of_the_mean_size": 0.6, "mean_absolute_difference_in_changes_between_members_as_percent_of_their_mean_size": 2.8}}}, {"quantity": "a typical energy of reaction, in eV", "methods_and_checks": ["Plane-wave PAW DFT in VASP 6.6.1, at Γ, in periodic amorphous cells with no surface, which a learned potential quenched or annealed and DFT relaxed. The learned potential PET-MAD searched the bonds, and r²SCAN+rVV10 repeated a few. The other methods are single points at its structures. A molecule H–Y splits across a bond M–X, to give M–Y and X–H. It reacts, with no second one to help it, and energies have no zero-point term. A top is a path's highest saddle, and its barrier counts from the lowest minimum found before it, inside the film. A lowest value is among the few bonds that DFT repeated, and a typical one is a mean over about three near the potential's median. Energies over the free gas include the strain of making room in a cell of fixed volume, which a surface would spare, and which can outweigh the bonds' own energies in a dense film or for a large molecule. At a metal, Y usually ends among several cations, of which M is only one and needn't be the nearest, so a film's different bonds can give much the same products. In a silicate X may have no second Si, so that the reaction there cuts no bridge between two Si. These reactions missed our thin check against measurements: the lowest energies of reaction were about 1.1 eV (530%) too low, the measured ones lay between our lowest and typical ones, and one of three orders was wrong. In small molecules all four functionals put such tops about 0.2 eV (15%) under CCSD(T)'s, so their agreement doesn't bound the error. A typical value is also unsure by about 0.2 eV (11 to 27%), from the choice of bonds. In films with a metal, a harder search moved values by up to 0.4 eV (about half their size), and a large molecule's typical ones by far more."], "members": [{"member": "Al–O", "note": "It's over 3 bonds. The potential found a path of this reaction's own at only 12 of 24 random bonds. M and X stay bonded at 2 of them.", "r²SCAN+rVV10": 0.62, "r²SCAN": 0.9, "rev-vdW-DF2": 0.87, "PBE0-D3(BJ)": 0.62}, {"member": "Zr–O", "note": "It's over 3 bonds. The potential found a path of this reaction's own at only 10 of 24 random bonds. M and X stay bonded at 3 of them.", "r²SCAN+rVV10": 1.44, "r²SCAN": 1.71, "rev-vdW-DF2": 1.66, "PBE0-D3(BJ)": 1.4}], "agreement": {"margin": 0.1, "all methods": {"on_each_member's_sign": {"agree": 2, "disagree": 0}, "on_each_pair's_order": {"agree": 1, "disagree": 0}}, "r²SCAN against r²SCAN+rVV10": {"on_each_member's_sign": {"agree": 2, "disagree": 0}, "on_each_pair's_order": {"agree": 1, "disagree": 0}, "mean_difference": 0.275, "mean_absolute_difference_as_percent_of_the_mean_size": 26.7, "mean_absolute_difference_in_changes_between_members_as_percent_of_their_mean_size": 1.2}, "rev-vdW-DF2 against r²SCAN+rVV10": {"on_each_member's_sign": {"agree": 2, "disagree": 0}, "on_each_pair's_order": {"agree": 1, "disagree": 0}, "mean_difference": 0.235, "mean_absolute_difference_as_percent_of_the_mean_size": 22.8, "mean_absolute_difference_in_changes_between_members_as_percent_of_their_mean_size": 3.7}, "PBE0-D3(BJ) against r²SCAN+rVV10": {"on_each_member's_sign": {"agree": 2, "disagree": 0}, "on_each_pair's_order": {"agree": 1, "disagree": 0}, "mean_difference": -0.02, "mean_absolute_difference_as_percent_of_the_mean_size": 1.9, "mean_absolute_difference_in_changes_between_members_as_percent_of_their_mean_size": 4.9}}}]}